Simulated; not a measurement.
{"formula": "CaScAg6", "space_group": "C2/m", "property": "Bader charges", "method": {"name": "r²SCAN, with Bader's analysis of the density", "program": "our DFT code", "known_error": "In our tests on over 100 crystals, our DFT code's and VASP's mean charges of an element differed by 0.01 e in the median, and by about 0.3 e at most, in perchlorates, where our DFT code's match a calculation with all the electrons."}, "notes": ["A Bader charge is not an oxidation state: in a salt it's usually smaller, and in an alloy it also counts how the atoms share the space.", "Our own script averages the atoms' charges, and gives any maximum of the density on a bond between two like atoms of a non-metal or metalloid to those atoms.", "Electrons between the atoms, as in an electride, count as an atom's unless the density has a maximum there."], "values": {"mean_charges_e": {"Ca": 1.37, "Sc": 1.59, "Ag": -0.49}, "mean_basin_volumes_Å3": {"Ca": 12.8, "Sc": 11.5, "Ag": 21.5}}, "structure": {"cell": {"a": 9.426, "b": 4.229, "c": 8.608, "beta": 116.78}, "sites": [["Ca", "2a", 0, 0, 0], ["Sc", "2c", 0, 0, 0.5], ["Ag", "4i", 0.2427, 0, 0.8619], ["Ag", "4i", 0.2524, 0, 0.3825], ["Ag", "4i", 0.498, 0, 0.2599]], "relaxed_in": "r²SCAN", "starting_structure": "a calculated one from the Alexandria database"}, "ground_state": {"method": "r²SCAN", "program": "our DFT code", "energy_above_hull_meV_per_atom": 67, "magnetic_order": "none"}, "run_times": {"this_property": ["Our DFT code, r²SCAN single point with Bader charges (8 atoms, 720 k-points): 28 s on 16 vCPUs (Intel Xeon)."]}}